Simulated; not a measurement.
{"formula": "Fe2InI6Cl2", "space_group": "P1", "property": "refractive index and optical absorption", "method": {"name": "r²SCAN+U+rVV10 by independent particles, moved to HSE06's gap, without excitons, local fields, phonons or spin–orbit coupling", "program": "dft", "known_error": "We have no test on magnets, and in our tests on 54 other crystals with direct gaps over 1.2 eV, it missed the refractive index measured below the gap by 3% on average."}, "notes": ["In a magnet one shift for all transitions is crude, and those within an ion's own shell, which colour many such crystals, are missing. Local fields would lower the index and the absorption most for light polarised perpendicular to its layers. In our tests on four layered semiconductors, that index less the one within the layers was 0.2 to 0.6 too high, so a large birefringence may be half the real one, and a small one many times too small or of the wrong sign. If p, d or f levels of I form a band edge, spin–orbit coupling mixes them, which can brighten a weak or forbidden transition, though not one that parity forbids, and can shrink the spread between polarisations.", "Spin–orbit coupling, which is left out, narrows the band gap by an estimated 0.12 eV, and may move the onsets by as much.", "The onsets share the error of HSE06's gap. In our tests on 44 magnetic insulators of 3d metals, HSE06 missed the measured gap, mostly an edge of absorption, by 0.7 eV on average, and was usually too wide.", "The remaining notes are on the crystal's structure and ground state.", "In our tests on five chlorides and bromides, the gap in r²SCAN with a U was up to 1.5 eV too narrow.", "With spin–orbit coupling a gap in r²SCAN+U+rVV10 is usually too narrow, so it needn't be nearer the real one than the gap without.", "r²SCAN+U+rVV10 can choose the wrong magnetic order, or give one to a crystal that really has none.", "With a U, an order of the d orbitals can distort a crystal far more than it really does."], "caution": "The crystal's structure or ground state is in some doubt; see the notes after the results.", "structure": {"cell": {"a": 7.187, "b": 7.205, "c": 9.49, "alpha": 89.3, "beta": 88.64, "gamma": 60.58}, "sites": [["Fe", "1a", 0, 0, 0], ["Fe", "1a", 0.3251, 0.3285, 0.5485], ["In", "1a", 0.6629, 0.6632, 0.2597], ["I", "1a", 0.018, 0.6444, 0.1114], ["I", "1a", 0.337, 0.6712, 0.4704], ["I", "1a", 0.3479, 0.0012, 0.0957], ["I", "1a", 0.6438, 0.3381, 0.103], ["I", "1a", 0.6668, 0.9853, 0.4662], ["I", "1a", 0.98, 0.3341, 0.4674], ["Cl", "1a", 0.3183, 0.3303, 0.7744], ["Cl", "1a", 0.9879, 0.9813, 0.7715]], "relaxed_in": "r²SCAN+U+rVV10 (U = 2.5 eV on Fe)", "starting_structure": "a calculated one from the Alexandria database"}, "values": {"refractive_index_at_long_wavelengths": 2.21, "electronic_permittivity": 4.87, "refractive_index_at_589_nm": 2.59, "refractive_index_at_589_nm_by_polarisation": {"nearly perpendicular to the ab plane": 2.42, "at 48° from b": 2.6, "at 19° from a": 2.74}, "birefringence_at_long_wavelengths": 0.129, "birefringence_at_589_nm": 0.313, "abbe_number": null, "onset_of_direct_absorption_at_1_per_μm_eV": 1.51, "onset_above_band_gap_eV": 0.26, "onset_of_direct_absorption_at_10_per_μm_eV": 2.32, "direct_absorption_at_589_nm_per_μm": 5.2, "efficiency_of_an_ideal_solar_cell_0.5_μm_thick_by_direct_absorption_percent": 22.2}, "ground_state": {"method": "r²SCAN+U+rVV10", "program": "dft", "energy_above_hull_meV_per_atom": 169, "magnetic_order": "antiferromagnetic"}, "notes_on_the_results": {"notes": ["Every transition is moved up by 0.50 eV, which makes the least direct gap 1.45 eV, as in HSE06. The band gap in HSE06 is 1.25 eV, and without phonons nothing is absorbed between the two.", "The transition across r²SCAN+U+rVV10's least direct gap is weak: its Kane energy 2|p|²/m is 0.02 eV, as a mean over polarisations. No transition at that point up to 3.0 eV higher has a mean Kane energy of 1 eV.", "Some polarisation reaches 1 per μm at 1.47 eV, and at 1.88 eV all of them do, a spread of 0.41 eV. The first polarisation lies at 26° from a and the last at 16° from c, 84° apart. In between, the strongest absorption falls back to 1.3 per μm, at 1.79 eV.", "Up to 8 eV, the mean ε₂, smoothed by 0.1 eV, has a peak of 3.4 at 2.6 eV.", "Light of 589 nm lies above the direct gap, so the index there is the real part of a complex one, which we haven't tested and which can change fast with the wavelength. The mean index doesn't rise from 656 nm to 486, where it is 2.52 and 2.51, so it has no Abbe number.", "Sunlight (AM1.5G) offers 37.8 mA/cm² above the band gap of 1.25 eV, of which a film 500 nm thick on a mirror, with no reflection at its front, absorbs 25.6 by direct transitions. With only the radiative loss of a perfect absorber with that gap, a film's efficiency would be 22.2%.", "The remaining notes are on the crystal's structure and ground state.", "The crystal's relaxation began in space group P-3 with 11 atoms in the primitive cell, and didn't keep that symmetry.", "The ground state's band edges weren't searched for again with spin–orbit coupling, so its gap with that may be too wide."]}, "run_times": {"this_property": ["HSE06 single point with band energies, 2 runs (22 atoms, 8 k-points, bands at 5 k-points, spin-polarised): 81 to 82 s each on 32 vCPUs (AMD EPYC).", "PBEsol+U single point, 2 runs (22 atoms, 4 k-points, spin-polarised): 13 s each on 4 vCPUs (AMD EPYC).", "PBEsol+U search for the lowest filling of the orbitals (22 atoms, 4 k-points, spin-polarised, light settings): 1.7 min on 4 vCPUs (AMD EPYC).", "r²SCAN+U+rVV10 single point with independent-particle optics (22 atoms, 60 k-points, 324 bands, k·p interpolation between the k-points, spin-polarised): 7.8 min on 16 vCPUs (Intel Xeon).", "r²SCAN+U+rVV10 single point with independent-particle optics (22 atoms, 60 k-points, 1 k-point for the optics, 59 empty bands, spin-polarised): 27 min on 16 vCPUs (Intel Xeon).", "Together these used 11 vCPU-hours."]}}